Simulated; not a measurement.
{"series": "H at one Ga vacancy (at Ga223, a vacancy of Ga) in a stack of Al₀.₂₅Ga₀.₇₅N on GaN(0001), by the number of passivating atoms", "what_changes": "the number of passivating atoms", "about": "These values are gathered from the members' own records, and the series may have further members that aren't given here. A pair of members is compared in the methods that have both. The methods disagree on it if two put it in opposite orders, each by more than any stated margin, and it's otherwise too close to tell if one is within that margin. Signs are counted likewise. A percentage is null where the mean size is within the margin. Agreement between methods doesn't show that they're right.", "quantities": [{"quantity": "the binding energy against the free atoms or radicals, in eV, with the Fermi level at mid-gap in GaN", "methods_and_checks": ["Plane-wave PAW DFT, with waves that fade out about a cutoff of 510 eV and end at 561, the one k-point (¼, ¼, ¼) and 0.01 eV of Gaussian smearing. The meta-GGA r²SCAN and the screened hybrid HSE06 each relaxed all the atoms, at a fixed lattice. The learned potential PET-MAD proposed the forms. Each defect is in its lowest held charge, and a group such as OH is whole unless a note says otherwise. A layer's band edges are calculated apart, in the same functional on a k-mesh, and lined up by the potential at its inner atoms. They are the bulk material's, and lack a thin layer's confinement, though a monolayer's are those of the lone sheet. A crystal's have r²SCAN's shift from spin–orbit coupling, which nothing else has, and a glass's lie in the tails of its bands. Against 10 measured activation energies of H₂'s reaction with dangling bonds and of the H's loss, with zero-point terms, HSE06 was 0.35 eV off on average (16% of their size). That missed our marks, but beat predicting no change between like cases. The others' mean misses were: HISS 0.36 eV (17%), r²SCAN 0.39 eV (18%). At the Si and Ge of a channel, its barriers counted from H₂ in the gas were on average 0.33 eV too low (21%), and its energies to free an H atom 0.48 eV too high (18%). Some of the measured barriers count from H₂ dissolved in the oxide, which could move that first error by 0.1 eV (6%) either way. Those are all in Si, SiGe, SiC or SiO₂, and no other material's, passivant's or step's energy was checked. r²SCAN's anharmonic X–H stretches were on average 2.6% from 12 measured ones, some of them on free surfaces. That failed our check, as it did no better between like cases than predicting no change. Against 10 measured levels of dangling bonds at Si and SiC under SiO₂, HSE06 was 0.58 eV off on average (28% of the gap). That failed our check, as it did no better between like cases than predicting no change. On Si its +1/0 levels were on average 0.31 eV too low (28%), and its 0/−1 levels 0.13 eV too high (12%). On SiC those of a C adatom over a second-layer C, which may not be the measured centre, were 2.01 eV too high (62%). Against 46 measured levels of main-group defects in bulk crystals, placed in the middle of such stacks' channels, HSE06 gave a value for 43, and was 0.13 eV off on average (7% of the gap). That missed our marks, but beat predicting no change between like cases. Against 24 measured levels of transition metals placed likewise, HSE06 was 0.18 eV off on average (13% of the gap). That passed our check. Against 7 measured valence offsets of heterojunctions, HSE06 was 0.12 eV off on average (23% of their size). That missed our marks, but beat predicting no change between like cases. HSE06's isotropic hyperfine couplings were a median of 22% from 9 measured ones. That missed our marks, but beat predicting no change between like cases."], "members": [{"member": "H", "note": "At mid-gap HSE06 has the charge −1 when bare, and −1 with the passivant. Bare: In HSE06's charge +4, +3 and +2 a neighbouring N has moved into the vacant site and left its own, which makes another defect. So a level between such a charge and another joins two different defects. With the passivant: In HSE06's charge +4, +3 and +2 a neighbouring N has moved into the vacant site and left its own, which makes another defect. So a level between such a charge and another joins two different defects.", "HSE06": 4.95, "HISS": 5.01, "r²SCAN": 4.83}, {"member": "2 H", "note": "At mid-gap HSE06 has the charge −1 when bare, and −1 with the passivant. Bare: In HSE06's charge +4, +3 and +2 a neighbouring N has moved into the vacant site and left its own, which makes another defect. So a level between such a charge and another joins two different defects. ", "HSE06": 9.78, "HISS": 9.87, "r²SCAN": 9.55}, {"member": "3 H", "note": "At mid-gap HSE06 has the charge −1 when bare, and 0 with the passivant. Bare: In HSE06's charge +4, +3 and +2 a neighbouring N has moved into the vacant site and left its own, which makes another defect. So a level between such a charge and another joins two different defects. ", "HSE06": 13.97, "HISS": 14.15, "r²SCAN": 13.6}], "agreement": {"margin": 0.05, "all methods": {"on_each_member's_sign": {"agree": 3, "disagree": 0}, "on_each_pair's_order": {"agree": 3, "disagree": 0}}, "HISS against HSE06": {"on_each_member's_sign": {"agree": 3, "disagree": 0}, "on_each_pair's_order": {"agree": 3, "disagree": 0}, "mean_difference": 0.11, "mean_absolute_difference_as_percent_of_the_mean_size": 1.1, "mean_absolute_difference_in_changes_between_members_as_percent_of_their_mean_size": 1.3}, "r²SCAN against HSE06": {"on_each_member's_sign": {"agree": 3, "disagree": 0}, "on_each_pair's_order": {"agree": 3, "disagree": 0}, "mean_difference": -0.24, "mean_absolute_difference_as_percent_of_the_mean_size": 2.5, "mean_absolute_difference_in_changes_between_members_as_percent_of_their_mean_size": 2.8}}}, {"quantity": "the energy that passivation takes up, in eV, with atoms exchanged with their elements and the Fermi level at mid-gap in GaN", "methods_and_checks": ["Plane-wave PAW DFT, with waves that fade out about a cutoff of 510 eV and end at 561, the one k-point (¼, ¼, ¼) and 0.01 eV of Gaussian smearing. The meta-GGA r²SCAN and the screened hybrid HSE06 each relaxed all the atoms, at a fixed lattice. The learned potential PET-MAD proposed the forms. Each defect is in its lowest held charge, and a group such as OH is whole unless a note says otherwise. A layer's band edges are calculated apart, in the same functional on a k-mesh, and lined up by the potential at its inner atoms. They are the bulk material's, and lack a thin layer's confinement, though a monolayer's are those of the lone sheet. A crystal's have r²SCAN's shift from spin–orbit coupling, which nothing else has, and a glass's lie in the tails of its bands. Against 10 measured activation energies of H₂'s reaction with dangling bonds and of the H's loss, with zero-point terms, HSE06 was 0.35 eV off on average (16% of their size). That missed our marks, but beat predicting no change between like cases. The others' mean misses were: HISS 0.36 eV (17%), r²SCAN 0.39 eV (18%). At the Si and Ge of a channel, its barriers counted from H₂ in the gas were on average 0.33 eV too low (21%), and its energies to free an H atom 0.48 eV too high (18%). Some of the measured barriers count from H₂ dissolved in the oxide, which could move that first error by 0.1 eV (6%) either way. Those are all in Si, SiGe, SiC or SiO₂, and no other material's, passivant's or step's energy was checked. r²SCAN's anharmonic X–H stretches were on average 2.6% from 12 measured ones, some of them on free surfaces. That failed our check, as it did no better between like cases than predicting no change. Against 10 measured levels of dangling bonds at Si and SiC under SiO₂, HSE06 was 0.58 eV off on average (28% of the gap). That failed our check, as it did no better between like cases than predicting no change. On Si its +1/0 levels were on average 0.31 eV too low (28%), and its 0/−1 levels 0.13 eV too high (12%). On SiC those of a C adatom over a second-layer C, which may not be the measured centre, were 2.01 eV too high (62%). Against 46 measured levels of main-group defects in bulk crystals, placed in the middle of such stacks' channels, HSE06 gave a value for 43, and was 0.13 eV off on average (7% of the gap). That missed our marks, but beat predicting no change between like cases. Against 24 measured levels of transition metals placed likewise, HSE06 was 0.18 eV off on average (13% of the gap). That passed our check. Against 7 measured valence offsets of heterojunctions, HSE06 was 0.12 eV off on average (23% of their size). That missed our marks, but beat predicting no change between like cases. HSE06's isotropic hyperfine couplings were a median of 22% from 9 measured ones. That missed our marks, but beat predicting no change between like cases."], "members": [{"member": "H", "note": "At mid-gap HSE06 has the charge −1 when bare, and −1 with the passivant. Bare: In HSE06's charge +4, +3 and +2 a neighbouring N has moved into the vacant site and left its own, which makes another defect. So a level between such a charge and another joins two different defects. With the passivant: In HSE06's charge +4, +3 and +2 a neighbouring N has moved into the vacant site and left its own, which makes another defect. So a level between such a charge and another joins two different defects.", "HSE06": -2.68, "HISS": -2.75, "r²SCAN": -2.5}, {"member": "2 H", "note": "At mid-gap HSE06 has the charge −1 when bare, and −1 with the passivant. Bare: In HSE06's charge +4, +3 and +2 a neighbouring N has moved into the vacant site and left its own, which makes another defect. So a level between such a charge and another joins two different defects. ", "HSE06": -5.25, "HISS": -5.35, "r²SCAN": -4.88}, {"member": "3 H", "note": "At mid-gap HSE06 has the charge −1 when bare, and 0 with the passivant. Bare: In HSE06's charge +4, +3 and +2 a neighbouring N has moved into the vacant site and left its own, which makes another defect. So a level between such a charge and another joins two different defects. ", "HSE06": -7.18, "HISS": -7.36, "r²SCAN": -6.59}], "agreement": {"margin": 0.05, "all methods": {"on_each_member's_sign": {"agree": 3, "disagree": 0}, "on_each_pair's_order": {"agree": 3, "disagree": 0}}, "HISS against HSE06": {"on_each_member's_sign": {"agree": 3, "disagree": 0}, "on_each_pair's_order": {"agree": 3, "disagree": 0}, "mean_difference": -0.117, "mean_absolute_difference_as_percent_of_the_mean_size": 2.3, "mean_absolute_difference_in_changes_between_members_as_percent_of_their_mean_size": 2.4}, "r²SCAN against HSE06": {"on_each_member's_sign": {"agree": 3, "disagree": 0}, "on_each_pair's_order": {"agree": 3, "disagree": 0}, "mean_difference": 0.38, "mean_absolute_difference_as_percent_of_the_mean_size": 7.5, "mean_absolute_difference_in_changes_between_members_as_percent_of_their_mean_size": 9.1}}}, {"quantity": "the level +1/0 with the passivant, in eV over the valence edge of GaN", "methods_and_checks": ["Plane-wave PAW DFT, with waves that fade out about a cutoff of 510 eV and end at 561, the one k-point (¼, ¼, ¼) and 0.01 eV of Gaussian smearing. The meta-GGA r²SCAN and the screened hybrid HSE06 each relaxed all the atoms, at a fixed lattice. The learned potential PET-MAD proposed the forms. Each defect is in its lowest held charge, and a group such as OH is whole unless a note says otherwise. A layer's band edges are calculated apart, in the same functional on a k-mesh, and lined up by the potential at its inner atoms. They are the bulk material's, and lack a thin layer's confinement, though a monolayer's are those of the lone sheet. A crystal's have r²SCAN's shift from spin–orbit coupling, which nothing else has, and a glass's lie in the tails of its bands. Against 10 measured activation energies of H₂'s reaction with dangling bonds and of the H's loss, with zero-point terms, HSE06 was 0.35 eV off on average (16% of their size). That missed our marks, but beat predicting no change between like cases. The others' mean misses were: HISS 0.36 eV (17%), r²SCAN 0.39 eV (18%). At the Si and Ge of a channel, its barriers counted from H₂ in the gas were on average 0.33 eV too low (21%), and its energies to free an H atom 0.48 eV too high (18%). Some of the measured barriers count from H₂ dissolved in the oxide, which could move that first error by 0.1 eV (6%) either way. Those are all in Si, SiGe, SiC or SiO₂, and no other material's, passivant's or step's energy was checked. r²SCAN's anharmonic X–H stretches were on average 2.6% from 12 measured ones, some of them on free surfaces. That failed our check, as it did no better between like cases than predicting no change. Against 10 measured levels of dangling bonds at Si and SiC under SiO₂, HSE06 was 0.58 eV off on average (28% of the gap). That failed our check, as it did no better between like cases than predicting no change. On Si its +1/0 levels were on average 0.31 eV too low (28%), and its 0/−1 levels 0.13 eV too high (12%). On SiC those of a C adatom over a second-layer C, which may not be the measured centre, were 2.01 eV too high (62%). Against 46 measured levels of main-group defects in bulk crystals, placed in the middle of such stacks' channels, HSE06 gave a value for 43, and was 0.13 eV off on average (7% of the gap). That missed our marks, but beat predicting no change between like cases. Against 24 measured levels of transition metals placed likewise, HSE06 was 0.18 eV off on average (13% of the gap). That passed our check. Against 7 measured valence offsets of heterojunctions, HSE06 was 0.12 eV off on average (23% of their size). That missed our marks, but beat predicting no change between like cases. HSE06's isotropic hyperfine couplings were a median of 22% from 9 measured ones. That missed our marks, but beat predicting no change between like cases."], "members": [{"member": "H", "note": "Bare: In HSE06's charge +4, +3 and +2 a neighbouring N has moved into the vacant site and left its own, which makes another defect. So a level between such a charge and another joins two different defects. With the passivant: In HSE06's charge +4, +3 and +2 a neighbouring N has moved into the vacant site and left its own, which makes another defect. So a level between such a charge and another joins two different defects.", "HSE06": 0.67, "HISS": 1.19, "TASK": 0.06, "r²SCAN": 0.06}, {"member": "2 H", "note": "Bare: In HSE06's charge +4, +3 and +2 a neighbouring N has moved into the vacant site and left its own, which makes another defect. So a level between such a charge and another joins two different defects. ", "HSE06": 0.61, "HISS": 1.1, "TASK": 0.06, "r²SCAN": 0.07}, {"member": "3 H", "note": "Bare: In HSE06's charge +4, +3 and +2 a neighbouring N has moved into the vacant site and left its own, which makes another defect. So a level between such a charge and another joins two different defects. ", "HSE06": 0.5, "HISS": 0.98, "TASK": -0.01, "r²SCAN": 0.02}], "agreement": {"margin": 0.05, "HISS against HSE06": {"on_each_member's_sign": {"agree": 3, "disagree": 0}, "on_each_pair's_order": {"agree": 3, "disagree": 0}, "mean_difference": 0.497, "mean_absolute_difference_as_percent_of_the_mean_size": 83.7, "mean_absolute_difference_in_changes_between_members_as_percent_of_their_mean_size": 23.5}, "TASK against HSE06": {"on_each_member's_sign": {"agree": 2, "disagree": 0, "too_close_to_tell": 1}, "on_each_pair's_order": {"agree": 2, "disagree": 0, "too_close_to_tell": 1}, "mean_difference": -0.557, "mean_absolute_difference_as_percent_of_the_mean_size": 93.8, "mean_absolute_difference_in_changes_between_members_as_percent_of_their_mean_size": 58.8}, "r²SCAN against HSE06": {"on_each_member's_sign": {"agree": 2, "disagree": 0, "too_close_to_tell": 1}, "on_each_pair's_order": {"agree": 0, "disagree": 0, "too_close_to_tell": 3}, "mean_difference": -0.543, "mean_absolute_difference_as_percent_of_the_mean_size": 91.6, "mean_absolute_difference_in_changes_between_members_as_percent_of_their_mean_size": 76.5}}}, {"quantity": "the level 0/−1 with the passivant, in eV over the valence edge of GaN", "methods_and_checks": ["Plane-wave PAW DFT, with waves that fade out about a cutoff of 510 eV and end at 561, the one k-point (¼, ¼, ¼) and 0.01 eV of Gaussian smearing. The meta-GGA r²SCAN and the screened hybrid HSE06 each relaxed all the atoms, at a fixed lattice. The learned potential PET-MAD proposed the forms. Each defect is in its lowest held charge, and a group such as OH is whole unless a note says otherwise. A layer's band edges are calculated apart, in the same functional on a k-mesh, and lined up by the potential at its inner atoms. They are the bulk material's, and lack a thin layer's confinement, though a monolayer's are those of the lone sheet. A crystal's have r²SCAN's shift from spin–orbit coupling, which nothing else has, and a glass's lie in the tails of its bands. Against 10 measured activation energies of H₂'s reaction with dangling bonds and of the H's loss, with zero-point terms, HSE06 was 0.35 eV off on average (16% of their size). That missed our marks, but beat predicting no change between like cases. The others' mean misses were: HISS 0.36 eV (17%), r²SCAN 0.39 eV (18%). At the Si and Ge of a channel, its barriers counted from H₂ in the gas were on average 0.33 eV too low (21%), and its energies to free an H atom 0.48 eV too high (18%). Some of the measured barriers count from H₂ dissolved in the oxide, which could move that first error by 0.1 eV (6%) either way. Those are all in Si, SiGe, SiC or SiO₂, and no other material's, passivant's or step's energy was checked. r²SCAN's anharmonic X–H stretches were on average 2.6% from 12 measured ones, some of them on free surfaces. That failed our check, as it did no better between like cases than predicting no change. Against 10 measured levels of dangling bonds at Si and SiC under SiO₂, HSE06 was 0.58 eV off on average (28% of the gap). That failed our check, as it did no better between like cases than predicting no change. On Si its +1/0 levels were on average 0.31 eV too low (28%), and its 0/−1 levels 0.13 eV too high (12%). On SiC those of a C adatom over a second-layer C, which may not be the measured centre, were 2.01 eV too high (62%). Against 46 measured levels of main-group defects in bulk crystals, placed in the middle of such stacks' channels, HSE06 gave a value for 43, and was 0.13 eV off on average (7% of the gap). That missed our marks, but beat predicting no change between like cases. Against 24 measured levels of transition metals placed likewise, HSE06 was 0.18 eV off on average (13% of the gap). That passed our check. Against 7 measured valence offsets of heterojunctions, HSE06 was 0.12 eV off on average (23% of their size). That missed our marks, but beat predicting no change between like cases. HSE06's isotropic hyperfine couplings were a median of 22% from 9 measured ones. That missed our marks, but beat predicting no change between like cases."], "members": [{"member": "H", "note": "Bare: In HSE06's charge +4, +3 and +2 a neighbouring N has moved into the vacant site and left its own, which makes another defect. So a level between such a charge and another joins two different defects. With the passivant: In HSE06's charge +4, +3 and +2 a neighbouring N has moved into the vacant site and left its own, which makes another defect. So a level between such a charge and another joins two different defects.", "HSE06": 1.28, "HISS": 1.71, "TASK": 0.76, "r²SCAN": 0.82}, {"member": "2 H", "note": "Bare: In HSE06's charge +4, +3 and +2 a neighbouring N has moved into the vacant site and left its own, which makes another defect. So a level between such a charge and another joins two different defects. ", "HSE06": 1.18, "HISS": 1.63, "TASK": 0.67, "r²SCAN": 0.71}], "agreement": {"margin": 0.05, "HISS against HSE06": {"on_each_member's_sign": {"agree": 2, "disagree": 0}, "on_each_pair's_order": {"agree": 1, "disagree": 0}, "mean_difference": 0.44, "mean_absolute_difference_as_percent_of_the_mean_size": 35.8, "mean_absolute_difference_in_changes_between_members_as_percent_of_their_mean_size": 20.0}, "TASK against HSE06": {"on_each_member's_sign": {"agree": 2, "disagree": 0}, "on_each_pair's_order": {"agree": 1, "disagree": 0}, "mean_difference": -0.515, "mean_absolute_difference_as_percent_of_the_mean_size": 41.9, "mean_absolute_difference_in_changes_between_members_as_percent_of_their_mean_size": 10.0}, "r²SCAN against HSE06": {"on_each_member's_sign": {"agree": 2, "disagree": 0}, "on_each_pair's_order": {"agree": 1, "disagree": 0}, "mean_difference": -0.465, "mean_absolute_difference_as_percent_of_the_mean_size": 37.8, "mean_absolute_difference_in_changes_between_members_as_percent_of_their_mean_size": 10.0}}}]}